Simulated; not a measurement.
{"formula": "SrMg3Ir2", "space_group": "P6/mmm", "property": "relaxed structure and formation energy", "method": {"name": "r²SCAN", "program": "our DFT code", "known_error": "On alloys and other crystals with few anions or none in our tests, it missed measured formation enthalpies by 0.05 eV per atom and volumes by 1.5% on average. Its competing phases and elements may have used any of our builds. Put on one zero, their energies agreed within 0.13 meV per atom in nine of ten, but about one magnetic run in fifty ended in another state."}, "notes": ["A learned potential took the relaxation's first steps, and DFT finished it. No distortion of lower symmetry was looked for, except any that an order of spins or orbitals brings, so the crystal may be unstable against one.", "The values with spin–orbit coupling rest on a further run, with no atom moved. All the others leave it out. In our tests on six compounds, our DFT code and VASP differed by 0.01 eV per atom on average in the coupling's effect on the formation energy.", "The hull is built from a list of measured and predicted phases of these elements, in the same method. Most of those were relaxed by a learned potential and then loosely by DFT, which in a few left the potential's cell as it was.", "In our tests the cohesive energies of 22 transition metals missed by 0.4 eV per atom on average, and a compound carries its elements' errors in proportion.", "The states at the Fermi level are averaged over about 0.1 eV.", "A label such as Sr1 counts that element's sites, in the structure's order.", "The formation energy is relative to fcc Sr (ferromagnetic in r²SCAN, unlike the real metal; the moments lower that metal by about 8 meV per Sr atom), hcp Mg and fcc Ir.", "Our list of phases has no other structure of this formula, so none was compared."], "values": {"formation_energy_eV_per_atom": -0.283, "energy_above_hull_meV_per_atom": 71, "cohesive_energy_eV_per_atom": 3.81, "band_gap_eV": 0.0, "states_at_fermi_level_per_eV_per_atom": 0.47, "unenhanced_sommerfeld_coefficient_mJ_per_K2_per_mol_of_atoms": 1.1, "density_g_per_cm3": 7.26, "volume_Å3_per_atom": 20.78, "magnetic_order": "none", "formation_energy_with_spin_orbit_eV_per_atom": -0.266, "band_gap_with_spin_orbit_eV": 0.0, "states_at_fermi_level_with_spin_orbit_per_eV_per_atom": 0.5, "dimensions_of_bonding": 3, "is_polar": false, "nearest_neighbours_Å": {"Mg–Ir": 2.67, "Sr–Ir": 2.96}, "neighbours": {"Sr1": "6 Ir at 2.96 Å and 12 Mg at 3.63 Å", "Sr2": "6 Ir at 3.52 Å and 12 Mg (6 at 3.53 and 6 at 3.61 Å)", "Mg1": "4 Ir at 2.81 Å, 4 Mg at 3.02 Å and 4 Sr at 3.61 Å", "Mg2": "4 Ir at 2.67 Å, 4 Mg (2 at 2.88 and 2 at 3.02 Å) and 4 Sr (2 at 3.53 and 2 at 3.63 Å)", "Ir": "6 Mg (4 at 2.67 and 2 at 2.81 Å), 3 Sr (1 at 2.96 and 2 at 3.52 Å) and 2 Ir at 2.96 Å"}, "lowest_mixture_of_other_formulas": [{"formula": "Mg3Ir", "space_group": "P6_3cm", "share_of_atoms": 0.667, "formation_energy_eV_per_atom": -0.35, "structure_is_from": "the Materials Project"}, {"formula": "SrIr", "space_group": "P6_3/mmc", "share_of_atoms": 0.333, "formation_energy_eV_per_atom": -0.361, "structure_is_by_analogy": true}], "energy_above_that_mixture_meV_per_atom": 71}, "structure": {"cell": {"a": 9.898, "c": 4.408}, "sites": [["Sr", "1a", 0, 0, 0], ["Sr", "2d", "1/3", "2/3", 0.5], ["Mg", "3f", 0.5, 0, 0], ["Mg", "6k", 0.2912, 0, 0.5], ["Ir", "6l", 0.1729, 0.3458, 0]], "relaxed_in": "r²SCAN", "before_relaxation": {"source": "a calculated one from the Alexandria database", "space_group": "P6/mmm", "cell": {"a": 9.961, "c": 4.433}, "sites": [["Sr", "1a", 0, 0, 0], ["Sr", "2d", "1/3", "2/3", 0.5], ["Mg", "3f", 0.5, 0, 0], ["Mg", "6k", 0.2907, 0, 0.5], ["Ir", "6l", 0.1748, 0.3496, 0]]}}, "notes_on_the_results": {"notes": ["No lower state came from starting with parallel or opposed spins."]}, "run_times": {"relaxation_and_ground_state": ["The learned potential PET-MAD, first guess at the structure, which DFT may not use (18 atoms): 12 s on 4 vCPUs (AMD EPYC).", "Our DFT code, r²SCAN single point, 7 runs (18 atoms): from 34 s (128 k-points, light settings) to 91 s (128 k-points, spin-polarised, light settings) on 4 vCPUs (Intel Xeon), summing to 7.9 min.", "Our DFT code, r²SCAN single point, 4 runs (spin-polarised, light settings): from 24 s (36 atoms, 4×4×4 k-mesh) to 36 s (18 atoms, 128 k-points) on 16 vCPUs (Intel Xeon), summing to 2.0 min.", "Our DFT code, r²SCAN relaxation, 2 runs (18 atoms, 5 steps): 20 s (144 k-points) and 22 s (275 k-points) on 16 vCPUs (Intel Xeon).", "Our DFT code, r²SCAN single point with band energies (18 atoms, 144 k-points, bands at 88 k-points): 25 s on 16 vCPUs (Intel Xeon).", "Our DFT code, r²SCAN single point with density of states (18 atoms, 63 k-points, 504-point k-mesh for the density of states): 18 s on 16 vCPUs (Intel Xeon).", "Our DFT code, r²SCAN+SOC single point with density of states (18 atoms, 63 k-points, 504-point k-mesh for the density of states): 53 s on 16 vCPUs (Intel Xeon).", "Together these used 1.7 vCPU-hours."]}}